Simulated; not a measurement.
{"formula": "Hf2Au3", "space_group": "P4/nmm", "property": "electric field gradients and quadrupole couplings", "method": {"name": "r²SCAN", "program": "dft", "known_error": "These runs use's own PAW data, which differ from the ground state's."}, "notes": ["The gradients are for atoms at rest. Vzz is the tensor's principal value of largest size. A coupling is the size of eQVzz/h, for the isotope's tabulated quadrupole moment Q (Stone, IAEA, INDC(NDS)-0833, 2021). A site's number counts its element's sites in the structure's order.", "Spin–orbit coupling is left out, which can move the gradients at and beside Hf and Au. In our tests it moved some heavy elements' by next to nothing, and Bi's in Bi₂Se₃ by over half."], "caution": "Some of these results are doubtful; see the notes after them.", "structure": {"origin_choice": 2, "cell": {"a": 3.525, "c": 15.067}, "sites": [["Hf", "2c", 0.25, 0.25, 0.0615], ["Hf", "2c", 0.25, 0.25, 0.647], ["Au", "2c", 0.25, 0.25, 0.2588], ["Au", "2c", 0.25, 0.25, 0.4521], ["Au", "2c", 0.25, 0.25, 0.8433]], "relaxed_in": "r²SCAN", "starting_structure": "a guess, made by putting other elements into a structure that a learned potential had relaxed, and scaling its cell"}, "values": {"sites": {"Hf1": {"Vzz_1e21_V_per_m2": 9.42, "asymmetry": 0.0, "isotope": "177Hf", "quadrupole_coupling_size_MHz": 768, "highest_NQR_line_MHz": 165}, "Hf2": {"Vzz_1e21_V_per_m2": -4.46, "asymmetry": 0.0, "isotope": "177Hf", "quadrupole_coupling_size_MHz": 363, "highest_NQR_line_MHz": 77.9}, "Au1": {"Vzz_1e21_V_per_m2": -4.53, "asymmetry": 0.0, "Vzz_axis": "along c (along its bonds to Au and Hf)", "isotope": "197Au", "quadrupole_coupling_size_MHz": 59.9, "highest_NQR_line_MHz": 30.0}, "Au2": {"Vzz_1e21_V_per_m2": -7.61, "asymmetry": 0.0, "Vzz_axis": "along c (along its bonds to Au and Hf)", "isotope": "197Au", "quadrupole_coupling_size_MHz": 101, "highest_NQR_line_MHz": 50.3}, "Au3": {"Vzz_1e21_V_per_m2": -20.0, "asymmetry": 0.0, "Vzz_axis": "along c (towards a neighbouring Hf)", "isotope": "197Au", "quadrupole_coupling_size_MHz": 265, "highest_NQR_line_MHz": 132}}}, "ground_state": {"method": "r²SCAN", "program": "dft", "energy_above_hull_meV_per_atom": 0, "magnetic_order": "none"}, "notes_on_the_results": {"notes": ["By Löwdin's projections in the DFT code, Au1's d orbitals hold 9.54 electrons, and dxy + dx²−y² − (dxz + dyz)/2 − dz² is +0.02, with z along the axis of Vzz; Au2's d orbitals hold 9.55 electrons, and dxy + dx²−y² − (dxz + dyz)/2 − dz² is +0.04, with z along the axis of Vzz; Au3's d orbitals hold 9.55 electrons, and dxy + dx²−y² − (dxz + dyz)/2 − dz² is +0.05, with z along the axis of Vzz. These counts move charge from anions to cations, so they compare only between sites with like neighbours, and to about 0.03 electron. A positive imbalance makes Vzz more positive, but uneven p orbitals, which aren't counted, often outweigh it.", "The gradient at Au1, Au2 and Au3 is less sure than the known error says. Those of linear gold(I) were 11 to 38% too small, and those of square-planar gold(III) up to 1.9 mm/s off, most of all where the measured one is near zero.", "At Hf1 and Hf2, a coarser mesh of k-points may change the gradient by up to a quarter, or by 0.04 × 10²¹ V/m² where it is small."]}, "run_times": {"this_property": ["r²SCAN single point with electric field gradients (10 atoms, 2,166 k-points): 64 s on 4 vCPUs (Intel Xeon).", "r²SCAN single point with electric field gradients on a coarser k-mesh as a check (10 atoms, 972 k-points): 52 s on 4 vCPUs (Intel Xeon).", "r²SCAN single point (10 atoms, 484 k-points): 62 s on 4 vCPUs (Intel Xeon).", "Together these used 12 vCPU-minutes."]}}